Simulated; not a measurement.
{"formula": "Ba2WO5", "space_group": "Pnma", "property": "vacancy", "of": {"defect": "W vacancy", "charge": 0}, "method": {"name": "r²SCAN supercell, relaxed in a fixed cell", "program": "dft", "known_error": "In 25 pure metals the vacancy's energy was 0.3 eV from the measured one on average and up to 1.1 eV off, and five vacancies other than O's in compounds with a gap were 0.2 to 1.1 eV too low; no alloy or metallic compound was checked, and of magnetic compounds only two oxides, whose O vacancies were 0.3 and 0.9 eV too high."}, "notes": ["It is in a supercell of 128 atoms that repeats every 13.7 Å.", "In the compound the chemical potential of W is at most its element's, and wherever it is lower, the vacancy costs less by as much.", "Only the neutral defect was calculated, though in a crystal with a gap a charged one may cost less.", "The values leave out spin–orbit coupling.", "The remaining notes are on the crystal's structure and ground state.", "In a wide-gap oxide of Ti, V, Nb, Ta, Mo or W, the gap in r²SCAN is typically 0 to 15% below the measured edge of absorption, by our tests."], "caution": "Some of these results are doubtful; see the notes after them.", "values": {"formation_energy_with_its_atom_put_in_its_element_eV": 13.58, "the_same_with_no_atom_moved_eV": 18.91, "element_as": "bcc W (space group Im-3m)", "change_of_net_moment_muB": 0.0}, "structure": {"cell": {"a": 7.422, "b": 5.736, "c": 11.533}, "sites": [["Ba", "4c", 0.0218, 0.25, 0.2144], ["Ba", "4c", 0.3229, 0.25, 0.9157], ["W", "4c", 0.322, 0.25, 0.5657], ["O", "4a", 0, 0, 0], ["O", "4c", 0.225, 0.25, 0.4092], ["O", "4c", 0.4734, 0.25, 0.6947], ["O", "8d", 0.1768, 0.0104, 0.6143]], "relaxed_in": "r²SCAN", "starting_structure": "a calculated one from the Materials Project"}, "ground_state": {"method": "r²SCAN", "program": "dft", "energy_above_hull_meV_per_atom": 0, "magnetic_order": "none"}, "notes_on_the_results": {"notes": ["Relaxing moves the nearest atoms: 6 O by between 0.96 Å inwards and 0.34 Å outwards. That counts only the distance from the site, and the whole move is up to 1.56 Å. The distances that shorten by 0.4 Å or more, to under 3.6 Å, are 2 O–O from 2.75 to 1.34 Å, 1 Ba–O from 4.93 to 3.45 Å, 1 O–O from 2.76 to 2.23 Å, 1 O–O from 3.92 to 2.90 Å and 1 O–O from 3.92 to 3.28 Å.", "Some of its spins oppose each other, with up to 0.8 μB on one atom. The crystal's gap in r²SCAN is 3.25 eV, and the vacancy leaves 2.0 empty states in it, about 1.1 eV above the valence band.", "Many real oxides, nitrides and halides trap a hole on one or two anions beside a cation's vacancy, and a functional without exact exchange tends to spread it. So such a vacancy's empty levels may lie much deeper in the gap, and nothing here shows that it is a shallow acceptor.", "A learned potential (PET-OMat) gave DFT its first guess. It also pushed the atoms around this vacancy to look for other minima, and the lowest that it reached in that way led DFT to the form that counts. Such a search can miss a still lower one. Six further starting structures for DFT had a new bond or two between the vacancy's anions. Those gave no clearly lower form. Also relaxed: the same site from a starting structure with bonded anions, 0.58 eV higher (its largest move is O's 1.71 Å, its shortest new contact is O–O at 1.42 Å and its highest filled level lies about 0.8 eV above the valence band); the same site from the undistorted crystal, 1.09 eV higher (its largest move is O's 0.79 Å and its shortest new contact is O–O at 1.22 Å); the same site from a starting structure with bonded anions, 1.35 eV higher (its largest move is O's 1.53 Å, its shortest new contact is O–O at 1.40 Å and its highest filled level lies about 1.2 eV above the valence band); the same site from a starting structure with bonded anions, 1.75 eV higher; the same site from a starting structure with bonded anions, 1.95 eV higher; the same site from a starting structure with bonded anions, 2.39 eV higher."]}, "run_times": {"this_property": ["The learned potential PET-OMat, relaxations of a supercell with a vacancy (127 atoms, 1 defect position): 3.6 min on 16 vCPUs (AMD EPYC).", "r²SCAN relaxation in a fixed cell, 12 runs (4 k-points): from 60 s (128 atoms, 6 steps) to 5.5 min (127 atoms, 30 steps) on 16 vCPUs (AMD EPYC), summing to 38 min.", "r²SCAN single point, 17 runs (127 atoms, spin-polarised): from 75 s to 4.3 min (both of those: 4 k-points) on 16 vCPUs, summing to 36 min.", "r²SCAN single point, 2 runs (32 atoms): 15 s (16 k-points) and 26 s (32 k-points) on 4 vCPUs (AMD EPYC).", "Together these used 21 vCPU-hours.", "Its runs, timed or not, include those on the perfect crystal, but not any shared ones behind its element's energy."]}}